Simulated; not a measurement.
{"formula": "Nd3Cu4Ge4", "space_group": "Immm", "property": "surface energy and work function", "of": {"face": "(0 0 1)", "terminations": ["NdGe2, with Nd at 1.91 Å beneath it as cut", "Nd, with 2 Cu at 0.45 Å beneath it as cut"]}, "method": {"name": "r²SCAN on a slab", "program": "our DFT code", "known_error": "In our r²SCAN tests, work functions were 0.2 eV too low on average and up to 0.7 (37 faces of 16 crystals), and five elements' mean surface energies within 21% of measurement; compounds' are untested."}, "notes": ["The surface stress is rough: in our test on one face of a metal, it went from 0.8 to 1.9 N/m with the mesh and the thickness.", "The cut breaks 17.3 Nd–Ge (3.08 to 3.14 Å), 13.8 Nd–Cu (3.43 Å), 10.4 Nd–Nd (3.82 to 3.86 Å) and 6.9 Cu–Ge (2.51 Å) bonds per nm², for the two new faces together.", "The slab's two sides differ, so its energy and stress are their means, and any pair of numbers is in the order of the terminations.", "The slab is bare and stoichiometric. A learned potential (PET-OMat) chose its cut and starting positions, from which r²SCAN relaxed it, with its middle held. A reconstruction may have been missed, and no other thickness was tried.", "The remaining notes are on the crystal's structure and ground state.", "Nd is calculated as trivalent, with its 4f electrons held in the core, so their moment and levels are left out. Its PAW file is pslibrary's, regenerated with an added f projector that was set by agreement with VASP."], "values": {"mean_surface_energy_J_per_m2": 1.42, "work_function_eV": [3.99, 2.46], "mean_tensile_surface_stress_averaged_over_directions_N_per_m": 1.5, "outer_atoms_move_out_from_slab_middle_A": [{"Nd": 0.08, "Ge": -0.02}, {"Nd": -0.03}]}, "structure": {"cell": {"a": 4.31, "b": 6.71, "c": 14.272}, "sites": [["Nd", "2a", 0, 0, 0], ["Nd", "4j", 0.5, 0, 0.3662], ["Cu", "8l", 0, 0.3158, 0.3348], ["Ge", "4h", 0, 0.1873, 0.5], ["Ge", "4i", 0, 0, 0.2159]], "relaxed_in": "r²SCAN", "starting_structure": "a calculated one from the Materials Project", "slab": {"atoms": 22, "thickness_A": 14.3, "surface_cell": {"a": 4.31, "b": 6.71, "gamma": 90.0}}}, "ground_state": {"method": "r²SCAN", "program": "our DFT code", "energy_above_hull_meV_per_atom": 15, "magnetic_order_without_4f_moments": "none"}, "notes_on_the_results": {"notes": ["Another cut of this face gives 1.38 J/m², as the mean of its two sides."]}, "run_times": {"this_property": ["The learned potential PET-OMat, first guess at the structure, which DFT may not use (11 atoms): 11 s on 4 vCPUs (AMD EPYC).", "The learned potential PET-OMat, screening and relaxations of candidate slabs, 4 runs (at most 112 atoms): from 45 s (1 face) to 4.3 min (13 faces) on 16 vCPUs, summing to 6.9 min.", "Our DFT code, r²SCAN relaxation in a fixed cell, 3 runs (cell with vacuum): from 35 s (22 atoms, 45 k-points, 6 steps) to 2.2 min (55 atoms, 18 k-points, 5 steps) on 16 vCPUs, summing to 3.6 min.", "Our DFT code, r²SCAN relaxation in a fixed cell (22 atoms, 54 k-points, cell with vacuum, 4 steps): 5 s on one H100 GPU.", "Our DFT code, r²SCAN single point, 4 runs: from 98 s (11 atoms, 1,170 k-points) to 4.6 min (22 atoms, 117 k-points, cell with vacuum) on 4 vCPUs, summing to 14 min.", "Our DFT code, r²SCAN single point, 4 runs: from 51 s (44 atoms, 49 k-points, cell with vacuum) to 2.9 min (55 atoms, 36 k-points, cell with vacuum) on 16 vCPUs, summing to 7.0 min.", "Together these used 5.6 vCPU-hours and 5 s of an H100.", "These runs were for 4 cuts of its faces together."]}}